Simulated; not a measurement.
{"formula": "SrLaMnWO6", "space_group": "I-4", "property": "band gap and magnetic moments under pressure", "method": {"name": "r²SCAN+U (U = 1.7 eV on Mn and 3 eV on W), from cells of slightly less and more volume with the shape and atoms relaxed, at 0 K", "program": "dft", "known_error": "In our tests of r²SCAN on nine mostly stiff crystals without moments, the gap's dE/d ln V was on average 1.0 eV from the measured one and its dE/dP 7 meV per GPa, though a soft crystal's error per GPa can be many times that, and those tests say nothing of a magnet's slopes."}, "notes": ["The slopes leave out spin–orbit coupling, which can change them.", "The remaining notes are on the crystal's structure and ground state.", "The gap in r²SCAN+U may be too narrow, but a U on Mo or W can also open a gap in a crystal that is really a metal.", "The magnetic orders were compared without spin–orbit coupling, which is strong on W, and can change which is lowest.", "r²SCAN+U can choose the wrong magnetic order, or give one to a crystal that really has none."], "caution": "Some of these results are doubtful; see the notes after them.", "values": {"gap_slope_with_pressure_meV_per_GPa": -18.1, "gap_slope_with_log_volume_eV": 2.62, "least_direct_gap_slope_with_log_volume_eV": 2.62, "log_moment_slope_with_log_volume": 0.2, "hydrostatic_bulk_modulus_GPa": 145}, "structure": {"cell": {"a": 5.733, "c": 8.002}, "sites": [["Sr", "2a", 0, 0, 0], ["La", "2b", 0, 0, 0.5], ["Mn", "2c", 0, 0.5, 0.25], ["W", "2d", 0, 0.5, 0.75], ["O", "4f", 0, 0.5, 0.5123], ["O", "8g", 0.1792, 0.1978, 0.7379]], "relaxed_in": "r²SCAN+U (U = 1.7 eV on Mn and 3 eV on W)", "starting_structure": "a calculated one from the Materials Project"}, "ground_state": {"method": "r²SCAN+U", "program": "dft", "energy_above_hull_meV_per_atom": 47, "band_gap_eV": 1.46, "band_gap_with_spin_orbit_eV": 1.45, "magnetic_order": "antiferromagnetic"}, "notes_on_the_results": {"notes": ["With 2% less and more volume (steps of 0.02 in ln V), and the shape and atoms relaxed, in the same magnetic order, the pressure changes by +3.05 and −2.76 GPa, which is a bulk modulus of 145 GPa. Each 1% of volume changes a by 0.41% and c by 0.17%.", "The r²SCAN+U gap changes by −53 meV when squeezed and by +51 meV when stretched, so dE/d ln V is 2.62 eV and dE/dP is −18.1 meV per GPa.", "The gap stays direct, so the least direct gap has nearly the same slope.", "The integral of the spin density's size, which is 0.57 μB per atom, changes by −0.41% when squeezed and by +0.39% when stretched, so d ln m/d ln V is 0.20.", "A small strain leads to a lower energy, so the structure may be unstable, and these results are for it with its symmetry kept.", "The remaining notes are on the crystal's structure and ground state.", "The lowest calculated mixture of competing phases rests on the fitted energy of W, with which that metal's compounds are usually off by 0.1 eV for each of its atoms, and seldom by over 0.3. Alloys and other metal-rich compounds of W are left out in r²SCAN+U, and one of them might lower the mixture."]}, "run_times": {"this_property": ["r²SCAN+U relaxation in a fixed cell, 5 runs (20 atoms, 150 k-points, spin-polarised): from 19 s (1 step) to 35 s (4 steps) on 16 vCPUs (AMD EPYC), summing to 2.4 min.", "r²SCAN+U single point with band energies, 3 runs (20 atoms, 150 k-points, spin-polarised): from 17 s to 21 s (both of those: bands at 30 k-points) on 16 vCPUs (AMD EPYC), summing to 56 s.", "Together these used 54 vCPU-minutes."]}}